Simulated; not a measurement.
{"subject": "Diffusion of one Ru adatom on Cu(111) with Pd in a quarter of its top layer", "series": ["Adatoms on Cu(111) with Pd in a quarter of its top layer, in which the adatom changes", "Ru adatoms on Cu(111), with a solute in a quarter of its top layer, in which the solute changes"], "substrate": "The cell has Cu₆₀Pd₄ and one adatom, in 10.07 × 10.07 Å at 60°, and is 21.7 Å high. It was cut from the fcc crystal (a = 3.561 Å in r²SCAN+rVV10), with close-packed rows along x, and its lowest 32 atoms are held. The added element's arrangement is a chosen model, p(2×2), and wasn't compared with others, such as mixed, clustered or misfitted ones. The clean slab was relaxed in each semilocal method, also from one random shake, which found nothing lower by over 0.02 eV. No other reconstruction was tried, whatever the real face does.", "method": {"r²SCAN+rVV10": "Plane-wave PAW in the DFT code, with a cutoff of 450 eV (the middle of a smooth one), 3 × 3 k-points centred on Γ, Gaussian smearing of 0.15 eV extrapolated to zero, and a dipole correction. Spin is collinear, with a free moment. Each site and saddle is converged to 0.03 eV/Å on DFT's own forces, and each saddle's DFT curvature along its path is negative or nearly zero, unless a doubt says otherwise. Forces had an SCF tolerance of 1e-6 eV an atom, which is looser than the default. Each energy had the default, and the program's search for lower electronic states.", "PBEsol": "Converged in the same way at its own lattice constant (+0.1%), with a cutoff of 420 eV. Its points began at r²SCAN+rVV10's, and it had no search of its own for other sites or paths.", "RPBE": "Converged in the same way at its own lattice constant (+3.2%), with a cutoff of 420 eV. Its points began at r²SCAN+rVV10's, and it had no search of its own for other sites or paths.", "search": "The learned potential PET-MAD-S v1.6.0 and then PET-OMat-S v1.0.0, corrected to this case's 18 r²SCAN+rVV10 points, proposed the structures. From 10 unlike places it found 2 sites and traced 2 paths between sites, and 6 exchanges with one surface atom, of which DFT followed the lowest if it came within about 0.6 eV of the hops. Every energy here is DFT's, but which sites a saddle joins, and the stability of each point in other directions, rest on that corrected potential. An exchange that DFT didn't follow can still end far below the adatom's lowest site.", "left_out": "The energies have no zero-point or thermal part, and no spin–orbit coupling. The cell is neutral, and the surface has no defects but those named."}, "known_errors": ["No measurement on a strained, capped, alloyed or partly covered metal was compared. Against 87 measured barriers on flat faces, mostly of metals, r²SCAN+rVV10's median error is 26% (0.08 eV), more often too high than too low, which misses our mark of 20%. Between cases that share an adatom or a substrate and differ by over 0.1 eV, it has the right order in 169 of 186 pairs, with a mean error of 47% of the mean difference. The measurements have errors too, and those of different laboratories sometimes differ severalfold. On the 67 that all three have, the median errors are 25% in r²SCAN+rVV10, 26% in PBEsol and 19% in RPBE.", "Against 26 measured adsorption energies of metal atoms, nearly all on metals, r²SCAN+rVV10's median error is 26% (0.53 eV; always guessing the measured median gives 15%), and it binds too strongly in 21. That misses our mark of 10%.", "A harder search from other starts, begun on another potential, was made for 24 random cases of this sort. It changed none of 31 barriers by over 0.03 eV, and 2 more had a value in only one of the searches. Rearranged structures are only met by chance, and it met one over 0.1 eV below the usual search's lowest in 1 of those cases. In one its lowest site was 1.6 eV (20%) higher.", "In 15 random cases on flat metals, two more layers with a finer k-mesh and more vacuum changed barriers by a mean of 0.01 eV (2% of their mean size) and at most 0.03 eV, and adsorption energies by a mean of 0.04 eV (1% or less of their mean size) and at most 0.14 eV. In 1 case the larger cell gave no barrier. In one more the two cells' lowest sites were unlike structures, 2.8 eV apart.", "In 11 random cases on flat metals, a wider cell changed barriers by a mean of 0.01 eV (3% of their mean size) and at most 0.07 eV, and adsorption energies by a mean of 0.04 eV (1% of their mean size) and at most 0.11 eV. In one more the two cells' lowest sites were unlike structures, 1.1 eV apart."], "meanings": "An adsorption energy is from the clean slab and the free atom, and is negative where the atom binds. A barrier for hopping is the highest saddle on the lowest route that was found from the adatom's lowest site to a copy of it, less that site's energy. A structure counts as rearranged, and not as a site, if an atom of the slab has left its place, or if the adatom lies over 2 Å below where it would touch the slab from above (by covalent radii).", "energies_eV": {"barrier for hopping, in the easiest direction": {"r²SCAN+rVV10": 0.221, "PBEsol": 0.248, "RPBE": 0.165}, "adsorption energy": {"r²SCAN+rVV10": -3.427, "PBEsol": -3.889, "RPBE": -2.673}}, "agreement_between_methods": ["The barrier for hopping spans 0.083 eV among these 3 methods, or 39% of their mean size.", "The adsorption energy spans 1.216 eV among these 3 methods, or 37% of their mean size.", "They agree on the sign of each energy that more than one of them gives."], "rates_per_second": {"about": "At 25, 100, 250 and 400 °C, for crossing one copy of that saddle from the site that its barrier counts from, by transition-state theory with no tunnelling or recrossing. Every method takes r²SCAN+rVV10's prefactors, which treat the adatom alone, on a held slab, as a quantum harmonic oscillator. The prefactors haven't been checked against measurements, and an error of 0.1 eV in a barrier changes a rate 49-fold at 25 °C and 5.6-fold at 400 °C.", "hopping, in the easiest direction": {"prefactor": "1.6e12, 1.6e12, 1.6e12, 1.6e12 (from vibrations of 1.5, 2.9 and 4.9 THz at the site, and 2.8 and 4.9 THz across the saddle)", "note": "The barrier is under 3 kT from 400 °C in RPBE. The motion is then no longer by separate hops, and the rate is only a scale.", "r²SCAN+rVV10": "3.0e8, 1.7e9, 1.2e10, 3.5e10", "PBEsol": "1.0e8, 7.2e8, 6.5e9, 2.2e10", "RPBE": "2.6e9, 9.5e9, 4.1e10, 9.3e10", "fastest_over_slowest": "25, 13, 6.3, 4.2"}}, "routes_in_r²SCAN+rVV10": {"barrier for hopping, in the easiest direction": "Routes of this height span the whole plane. On the corrected potential one of them has 3 moves, of 2.5, 0.5 and 2.6 Å, and advances by (-5.0, 0.0) Å."}, "sites_and_saddles_in_r²SCAN+rVV10": {"lowest site": {"place": "0.3 Å from a bridge", "nearest_neighbours_A": "2 Cu at 2.40, 1 Cu at 2.60, 1 Pd at 2.91", "height_over_the_clean_slab's_outermost_atom_A": 1.76, "most_displaced_atom_of_the_slab": "Cu, by 0.16 Å", "adatom's_Bader_charge_e": 0.16, "adatom's_Hirshfeld_moment_muB": 2.63, "cell's_moment_muB": 3.06, "change_in_the_work_function_eV": -0.53, "atoms_around_the_adatom_A": "Ru 0.00 0.00 0.00; Cu -0.92 1.05 -1.96; Cu 0.45 -1.32 -1.95; Cu 1.65 0.95 -1.77; Pd -2.07 -1.19 -1.66; Pd 0.41 3.16 -1.73; Pd 2.94 -1.22 -1.73; Cu 0.41 0.24 -3.92; Cu -3.39 0.96 -1.83; Cu -0.86 -3.41 -1.83"}, "saddle of the hop": {"energy_over_the_lowest_site_eV": 0.221, "place": "0.3 Å from a bridge", "nearest_neighbours_A": "1 Cu at 2.37, 1 Pd at 2.51, 1 Cu at 2.82", "height_over_the_clean_slab's_outermost_atom_A": 1.9, "most_displaced_atom_of_the_slab": "Cu, by 0.17 Å", "adatom's_Bader_charge_e": 0.2, "adatom's_Hirshfeld_moment_muB": 2.79, "cell's_moment_muB": 3.27, "change_in_the_work_function_eV": -0.59, "adatom's_rough_share_of_the_motion_along_the_path": 0.95, "atoms_around_the_adatom_A": "Ru 0.00 0.00 0.00; Cu 0.53 0.88 -2.14; Pd -0.79 -1.40 -1.93; Cu -1.98 0.82 -1.84; Cu 1.74 -1.32 -1.86; Cu -0.75 3.02 -1.95; Cu 3.03 0.84 -1.95; Pd 1.77 3.02 -1.88; Cu -3.29 -1.36 -1.96; Cu 0.51 -3.55 -1.96; Cu -0.76 0.10 -4.07"}, "other site 1": {"energy_over_the_lowest_site_eV": 0.006, "place": "0.3 Å from an fcc hollow (above no atom of the second layer)", "nearest_neighbours_A": "2 Cu at 2.42, 1 Cu at 2.52", "height_over_the_clean_slab's_outermost_atom_A": 1.78, "most_displaced_atom_of_the_slab": "Cu, by 0.14 Å", "adatom's_Bader_charge_e": 0.16, "adatom's_Hirshfeld_moment_muB": 2.65, "cell's_moment_muB": 3.1, "change_in_the_work_function_eV": -0.54, "atoms_around_the_adatom_A": "Ru 0.00 0.00 0.00; Cu 0.25 1.41 -1.95; Cu -1.10 -0.93 -1.94; Cu 1.50 -0.88 -1.83; Pd -2.26 1.30 -1.68; Pd 2.75 1.31 -1.73; Pd 0.23 -3.06 -1.73; Cu -1.04 3.51 -1.85; Cu -1.03 0.59 -3.93; Cu -3.56 -0.87 -1.85"}}, "clean_surface": {"work_function_eV": {"r²SCAN+rVV10": 4.99, "PBEsol": 5.03, "RPBE": 4.68}, "top_layer's_d_band_centre_from_the_Fermi_level_eV": {"r²SCAN+rVV10": {"Cu": -2.49, "Pd": -2.48}}}, "free_atom": {"moment_muB": {"r²SCAN+rVV10": 4.0, "PBEsol": 4.0, "RPBE": 4.0}}, "run_times": ["r²SCAN+rVV10 relaxation of a bulk metal in the DFT code (1 atoms): 8 s on 8 vCPUs (AMD EPYC).", "r²SCAN+rVV10 relaxation of a clean slab (64 atoms): 311 s on 16 vCPUs (AMD EPYC).", "search for sites and paths on the learned potential PET-MAD-S v1.6.0 (65 atoms): 299 s on 8 vCPUs (Intel Xeon).", "r²SCAN+rVV10 single points that steer the search in the DFT code, 6 runs (65 atoms): 113 to 322 s each on 16 vCPUs (AMD EPYC, Intel Xeon, Intel Xeon 6975P-C).", "search for sites and paths on the learned potential PET-OMat-S v1.0.0, corrected to the DFT points so far, 2 runs (65 atoms): 168 to 240 s each on 8 vCPUs (AMD EPYC, Intel Xeon).", "r²SCAN+rVV10 points that settle a minimum, and its search for lower states, in the DFT code, 2 runs (65 atoms): 594 to 748 s each on 16 vCPUs (AMD EPYC 9755).", "r²SCAN+rVV10 points that settle a saddle, and its search for lower states, in the DFT code (65 atoms): 520 s on 16 vCPUs (AMD EPYC).", "r²SCAN+rVV10 single point of a clean slab, with the search for lower states, in the DFT code (64 atoms): 646 s on 16 vCPUs (Intel Xeon).", "r²SCAN+rVV10 states of a free atom in the DFT code (1 atoms): 40 s on 8 vCPUs (AMD EPYC).", "r²SCAN+rVV10 single points for the adatom's vibrations in the DFT code, 2 runs (65 atoms): 457 to 956 s each on 16 vCPUs (AMD EPYC, AMD EPYC 9755).", "PBEsol relaxation of a bulk metal in the DFT code (1 atoms): 7 s on 8 vCPUs (AMD EPYC).", "PBEsol relaxation of a clean slab, 2 runs (64 atoms): 16 to 176 s each on 16 vCPUs (AMD EPYC).", "PBEsol single point of a clean slab, with the search for lower states, in the DFT code (64 atoms): 378 s on 16 vCPUs (Intel Xeon).", "PBEsol states of a free atom in the DFT code (1 atoms): 14 s on 8 vCPUs (AMD EPYC).", "PBEsol points that settle a minimum, and its search for lower states, in the DFT code, 2 runs (65 atoms): 348 to 431 s each on 16 vCPUs (Intel Xeon).", "PBEsol points that settle a saddle, and its search for lower states, in the DFT code (65 atoms): 259 s on 16 vCPUs (AMD EPYC).", "RPBE relaxation of a bulk metal in the DFT code (1 atoms): 6 s on 8 vCPUs (AMD EPYC).", "RPBE relaxation of a clean slab, 2 runs (64 atoms): 33 to 198 s each on 16 vCPUs (AMD EPYC).", "RPBE single point of a clean slab, with the search for lower states, in the DFT code (64 atoms): 201 s on 16 vCPUs (Intel Xeon).", "RPBE states of a free atom in the DFT code (1 atoms): 16 s on 8 vCPUs (AMD EPYC).", "RPBE points that settle a minimum, and its search for lower states, in the DFT code, 2 runs (65 atoms): 340 to 726 s each on 16 vCPUs (Intel Xeon).", "RPBE points that settle a saddle, and its search for lower states, in the DFT code (65 atoms): 515 s on 16 vCPUs (AMD EPYC 9755)."]}